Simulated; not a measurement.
{"material": "Ni₂Ge on InGaAs₂(110)", "family": "semiconductors under one contact", "design": {"semiconductor": "InGaAs2", "face": "(110)", "contact": "Ni2Ge"}, "name": "Ni₂Ge on InGaAs₂(110)", "semiconductor": "InGaAs2", "semiconductor_face": "(110)", "contact": "Ni2Ge", "contact_structure": "Co₂Si type", "contact_space_group": "Pnma", "spin": "none, so any magnetic order is left out", "terminating_element": null, "segregated_element": null, "method": "Periodic cells of alternating semiconductor and contact, each with two interfaces and its own orientation of the contact, which takes the strain. The learned potential PET-MAD chose each cell's endings and arrangement. Our DFT code then relaxed all but the semiconductor's middle in r²SCAN (PAW, 480 eV). A barrier joins r²SCAN's Fermi level to the bulk's HSE06 band edges through the electrostatic potential in that middle, with spin–orbit coupling in the valence edge. It and the interface energy are means of the cell's two interfaces. The interface energy is against the bulk semiconductor and the strained contact, whose strain energy is the learned potential's, at the chemical potentials given, which are in the middle of any range that is left free, and against the pure element for any added atoms. That with no reservoir has each cell at the potentials that favour it least, of those that the two crystals allow with the difference between the two mixed elements held as given. A relaxation has settled once its forces are under 0.12 eV/Å and the next step promises under 0.03 eV, or once they are under 0.35 eV/Å and two steps have gained under 0.03 eV.", "check_against_measurements": {"summary": "The calculated electron barriers were compared with 84 published values, for cleanly laid metals and a few silicides on 16 semiconductors, and their difference between two semiconductors under one contact was 0.42 eV off (root mean square), or 0.38 eV without two partly finished cases. Diamond, SiC, GaN and ZnO were then set aside, as their barriers had been 0.6 to 1.2 eV off in separate checks of changing the contact, and on the other eleven it was 0.30 eV off, against 0.58 eV for predicting none, with barriers that were 0.16 eV too low on average, and nearly 0.4 eV on ZnS, ZnTe and CdTe. The difference between two contacts on one III–V crystal was worse than predicting none, and so was that between two nitrides or other such compounds on Si or Ge. On Ge, counting a later comparison, six of the seven contacts that were calculated under 0.35 eV measure 0.49 to 0.60. The ordered alloys, InAs, GaSb, AlSb, AlP, BP, BAs, BeTe, CdSe, the polar faces of CdS, compound contacts on any of these but Si and Ge, hole barriers, interface energies and the effect of changing the face are unchecked.", "properties": {"electron barrier": {"bar": "missed, with an error in a change of 0.42 eV, against a bar of 0.40 and 1.50 for predicting no change, once two partly finished cases are counted", "least_change_taken_as_resolved": "0.45 eV"}}, "failed": {"a barrier's change between two contacts on one III–V crystal": "an error in a change of 0.22 eV, against a bar of 0.40 and 0.17 for predicting no change", "a barrier's change between two nitrides or other such compounds on Si or Ge": "an error in a change of 0.36 eV, against a bar of 0.40 and 0.26 for predicting no change"}}, "notes": ["arsenic's chemical potential is against its layers as r²SCAN relaxed them, which lie much further apart than in grey arsenic", "every interface is clean and at 0 K; the search lets the outer 3 to 4 Å of each crystal mix, which for a reactive metal can take up most or all of the contact, as that may be only 11 Å thick", "the search is short and can miss the lowest arrangement, and the barriers have no image lowering or band bending", "the k-mesh is shifted to leave out the zone's centre, so states at a band's very edge aren't sampled; a negative barrier means that the Fermi level lies in the band, and its size is rough", "VASP supplied the band edges' small steps from the k-mesh to the true extrema, and the spin–orbit shift", "the two mixed elements' chemical potentials differ as the energies of formation of InAs and GaAs do, or as nearly as the contact allows", "InGaAs₂ is an ordered crystal, which stands for the alloy with equal parts"], "caution": "Some of these results are doubtful; see the notes after them.", "electron_barrier_eV": -0.18, "hole_barrier_eV": 0.7, "hse06_band_gap_eV": 0.52, "interface_energy_J_per_m2": 1.0, "interface_energy_with_no_reservoir_J_per_m2": 1.09, "values_are": "means over the cells", "cells_without_a_result": 0, "barrier_standard_error_eV": 0.1, "barrier_standard_error_is": "from the 0.14 eV by which such a contact's cells usually scatter", "chemical_potentials_against_the_elements_eV": {"In": -0.36, "Ga": -0.49, "As": -0.36, "Ni": -0.19, "Ge": -0.39}, "cells": [{"contact_face": "(001)", "contact_strains_percent": [0.1, -4.5], "area_angstrom2": 73.8, "formula": "As38Ga20Ge24In18Ni56", "electron_barrier_eV": -0.09, "hole_barrier_eV": 0.61, "interface_energy_J_per_m2": 0.86, "k_mesh": [4, 4, 1], "largest_force_eV_per_angstrom": 0.056, "relaxation_settled": true, "thickest_mixed_layer_angstrom": 0.0, "contact_atoms": 80, "contact_atoms_over_3.6_angstrom_from_the_semiconductors": 48, "structure_from_the_learned_potential": {"lattice_angstrom": [[4.154, 5.92, 0.0], [-8.308, 5.92, 0.0], [-5.591, 0.473, 37.845]], "species": ["Ge", "Ge", "Ge", "Ge", "Ni", "Ni", "Ni", "Ni", "Ni", "Ni", "Ni", "Ni", "Ge", "Ge", "Ge", "Ge", "Ni", "Ni", "Ni", "Ni", "Ni", "Ni", "Ni", "Ni", "Ga", "As", "As", "Ga", "Ga", "As", "As", "Ga", "As", "As", "In", "As", "In", "In", "Ga", "Ga", "Ga", "As", "As", "As", "As", "In", "As", "In", "As", "In", "Ga", "As", "Ga", "As", "Ga", "As", "As", "In", "As", "In", "As", "In", "Ga", "As", "Ga", "As", "Ga", "As", "As", "In", "As", "In", "As", "In", "Ga", "As", "Ga", "As", "Ga", "As", "As", "As", "As", "In", "In", "In", "Ga", "Ga", "As", "Ga", "As", "As", "As", "In", "As", "Ga", "In", "As", "In", "As", "Ni", "Ni", "Ni", "Ni", "Ni", "Ni", "Ni", "Ni", "Ge", "Ge", "Ge", "Ge", "Ni", "Ni", "Ni", "Ni", "Ni", "Ni", "Ni", "Ni", "Ge", "Ge", "Ge", "Ge", "Ni", "Ni", "Ni", "Ni", "Ni", "Ni", "Ni", "Ni", "Ge", "Ge", "Ge", "Ge", "Ni", "Ni", "Ni", "Ni", "Ni", "Ni", "Ni", "Ni", "Ge", "Ge", "Ge", "Ge", "Ni", "Ni", "Ni", "Ni", "Ni", "Ni", "Ni", "Ni"], "cartesian_positions_angstrom": [[-0.638, 6.16, -16.04], [-6.886, 6.156, -15.956], [-2.693, 3.143, -16.017], [-4.797, 9.121, -15.942], [-4.61, 4.522, -15.731], [-2.553, 7.534, -15.72], [1.561, 4.519, -15.669], [-0.474, 1.639, -15.639], [-2.248, 5.051, -14.816], [-0.206, 8.064, -14.748], [-6.291, 7.948, -14.612], [-4.136, 10.883, -14.524], [-4.21, 6.439, -14.348], [2.177, 6.344, -14.353], [-0.022, 3.483, -14.239], [-2.165, 9.502, -14.236], [-0.035, 5.763, -13.638], [-2.16, 2.677, -13.508], [-2.098, 7.236, -13.34], [-4.209, 4.212, -13.271], [2.043, 4.187, -13.173], [-4.241, 8.636, -13.137], [-6.224, 5.821, -13.081], [0.032, 1.321, -13.105], [-2.048, 4.963, -12.429], [-0.057, 7.936, -12.335], [-6.289, 7.988, -12.038], [-4.213, 10.935, -11.996], [1.047, 5.54, -11.471], [-1.535, 1.606, -11.442], [-3.196, 7.498, -11.366], [-4.629, 5.478, -11.3], [-4.152, 10.536, -9.444], [0.113, 4.697, -9.333], [-6.197, 8.869, -9.4], [-4.249, 4.391, -9.171], [-1.967, 3.11, -9.336], [-2.21, 8.786, -9.277], [-4.169, 11.839, -7.307], [-4.196, 5.887, -7.23], [0.059, 5.977, -7.232], [-6.238, 7.273, -7.316], [2.12, 7.345, -7.304], [-2.103, 7.203, -7.232], [-4.154, 4.557, -5.193], [-2.077, 8.88, -5.193], [-4.154, 10.478, -5.193], [-6.231, 8.88, -5.193], [0.0, 4.557, -5.193], [-2.077, 2.96, -5.193], [-4.154, 5.92, -3.116], [-2.077, 7.283, -3.116], [-8.308, 5.92, -3.116], [-6.231, 7.283, -3.116], [0.0, 5.92, -3.116], [2.077, 7.283, -3.116], [-4.154, 4.557, -1.038], [-2.077, 8.88, -1.038], [-4.154, 10.478, -1.038], [-6.231, 8.88, -1.038], [0.0, 4.557, -1.038], [-2.077, 2.96, -1.038], [-4.154, 5.92, 1.038], [-2.077, 7.283, 1.038], [-8.308, 5.92, 1.038], [-6.231, 7.283, 1.038], [0.0, 5.92, 1.038], [2.077, 7.283, 1.038], [-4.154, 4.557, 3.116], [-2.077, 8.88, 3.116], [-4.154, 10.478, 3.116], [-6.231, 8.88, 3.116], [0.0, 4.557, 3.116], [-2.077, 2.96, 3.116], [-4.154, 5.92, 5.193], [-2.077, 7.283, 5.193], [-8.308, 5.92, 5.193], [-6.231, 7.283, 5.193], [0.0, 5.92, 5.193], [2.077, 7.283, 5.193], [-0.062, 4.488, 7.247], [-4.116, 10.529, 7.261], [-4.13, 4.525, 7.304], [-6.201, 8.975, 7.182], [-2.074, 8.892, 7.283], [-2.117, 2.86, 7.331], [-4.05, 11.91, 9.301], [-0.126, 5.786, 9.325], [-6.131, 7.352, 9.208], [-4.114, 5.9, 9.354], [-2.071, 7.316, 9.388], [1.982, 7.127, 9.406], [-3.516, 10.651, 11.341], [-5.19, 8.522, 11.329], [-0.975, 4.588, 11.398], [-2.608, 2.556, 11.396], [-2.021, 8.119, 11.916], [-4.172, 5.267, 11.965], [0.089, 2.164, 12.194], [1.982, 5.186, 12.475], [-2.191, 5.685, 13.105], [-1.934, 10.536, 13.101], [0.102, 9.06, 13.118], [-4.181, 11.698, 13.311], [-4.198, 7.242, 13.411], [-6.252, 8.923, 13.546], [2.0, 7.304, 13.626], [0.023, 4.547, 13.704], [-0.25, 6.837, 14.09], [-6.303, 6.649, 14.398], [-4.09, 9.552, 14.409], [-2.076, 3.641, 14.457], [-2.109, 8.211, 14.61], [-4.136, 5.084, 14.731], [0.03, 2.124, 14.851], [2.253, 5.056, 14.869], [-1.61, 5.637, 15.653], [0.38, 8.478, 15.679], [-3.773, 11.544, 15.804], [-5.843, 8.542, 15.872], [-3.564, 6.954, 15.991], [0.561, 4.03, 16.073], [2.584, 6.969, 16.116], [-1.49, 9.909, 16.073], [0.515, 6.241, 16.921], [-3.608, 9.201, 16.838], [-1.558, 3.296, 16.879], [-5.675, 6.223, 16.833], [2.618, 4.764, 17.411], [-1.556, 7.713, 17.266], [0.52, 1.796, 17.41], [-3.596, 4.759, 17.308], [-1.514, 5.494, 18.118], [-5.637, 8.412, 18.184], [0.549, 8.439, 18.123], [-3.526, 11.362, 18.143], [0.385, 4.123, 18.478], [-3.704, 7.045, 18.422], [2.456, 7.087, 18.507], [-1.607, 9.976, 18.469], [0.098, 6.547, 19.481], [-3.973, 9.458, 19.437], [-1.986, 3.612, 19.463], [-6.034, 6.484, 19.434], [2.021, 5.171, 19.78], [-2.074, 8.078, 19.782], [-0.062, 2.235, 19.782], [-4.123, 5.138, 19.77], [-2.039, 5.86, 20.67], [-6.199, 8.812, 20.543], [0.019, 8.822, 20.613], [-4.133, 11.798, 20.486], [0.026, 4.394, 21.108], [-4.099, 7.313, 21.038], [2.088, 7.351, 21.104], [-2.05, 10.304, 21.023]]}, "structure_relaxed_in_r2scan": {"lattice_angstrom": [[4.154, 5.92, 0.0], [-8.308, 5.92, 0.0], [-5.647, 0.514, 37.845]], "species": ["Ge", "Ge", "Ge", "Ge", "Ni", "Ni", "Ni", "Ni", "Ni", "Ni", "Ni", "Ni", "Ge", "Ge", "Ge", "Ge", "Ni", "Ni", "Ni", "Ni", "Ni", "Ni", "Ni", "Ni", "Ga", "As", "As", "Ga", "Ga", "As", "As", "Ga", "As", "As", "In", "As", "In", "In", "Ga", "Ga", "Ga", "As", "As", "As", "As", "In", "As", "In", "As", "In", "Ga", "As", "Ga", "As", "Ga", "As", "As", "In", "As", "In", "As", "In", "Ga", "As", "Ga", "As", "Ga", "As", "As", "In", "As", "In", "As", "In", "Ga", "As", "Ga", "As", "Ga", "As", "As", "As", "As", "In", "In", "In", "Ga", "Ga", "As", "Ga", "As", "As", "As", "In", "As", "Ga", "In", "As", "In", "As", "Ni", "Ni", "Ni", "Ni", "Ni", "Ni", "Ni", "Ni", "Ge", "Ge", "Ge", "Ge", "Ni", "Ni", "Ni", "Ni", "Ni", "Ni", "Ni", "Ni", "Ge", "Ge", "Ge", "Ge", "Ni", "Ni", "Ni", "Ni", "Ni", "Ni", "Ni", "Ni", "Ge", "Ge", "Ge", "Ge", "Ni", "Ni", "Ni", "Ni", "Ni", "Ni", "Ni", "Ni", "Ge", "Ge", "Ge", "Ge", "Ni", "Ni", "Ni", "Ni", "Ni", "Ni", "Ni", "Ni"], "cartesian_positions_angstrom": [[-0.658, 6.176, -16.065], [-6.877, 6.149, -15.978], [-2.726, 3.167, -16.052], [-4.793, 9.126, -15.961], [-4.619, 4.528, -15.737], [-2.534, 7.549, -15.726], [1.587, 4.502, -15.657], [-0.432, 1.618, -15.636], [-2.249, 5.053, -14.844], [-0.165, 8.039, -14.746], [-6.26, 7.932, -14.625], [-4.144, 10.892, -14.531], [-4.202, 6.448, -14.354], [2.174, 6.353, -14.359], [0.0, 3.46, -14.237], [-2.158, 9.5, -14.24], [-0.051, 5.743, -13.648], [-2.161, 2.695, -13.526], [-2.106, 7.23, -13.35], [-4.205, 4.23, -13.279], [2.044, 4.198, -13.166], [-4.253, 8.651, -13.091], [-6.214, 5.824, -13.046], [0.041, 1.307, -13.103], [-2.05, 4.953, -12.468], [-0.088, 7.971, -12.322], [-6.319, 8.02, -12.026], [-4.153, 10.906, -11.993], [1.032, 5.556, -11.482], [-1.532, 1.589, -11.452], [-3.18, 7.503, -11.359], [-4.609, 5.472, -11.301], [-4.174, 10.531, -9.422], [0.094, 4.712, -9.34], [-6.222, 8.86, -9.4], [-4.261, 4.392, -9.156], [-1.981, 3.108, -9.356], [-2.226, 8.79, -9.269], [-4.177, 11.837, -7.302], [-4.2, 5.894, -7.228], [0.058, 5.978, -7.238], [-6.248, 7.275, -7.302], [2.116, 7.355, -7.304], [-2.105, 7.208, -7.223], [-4.154, 4.557, -5.193], [-2.077, 8.88, -5.193], [-4.154, 10.478, -5.193], [-6.231, 8.88, -5.193], [0.0, 4.557, -5.193], [-2.077, 2.96, -5.193], [-4.154, 5.92, -3.116], [-2.077, 7.283, -3.116], [-8.308, 5.92, -3.116], [-6.231, 7.283, -3.116], [0.0, 5.92, -3.116], [2.077, 7.283, -3.116], [-4.154, 4.557, -1.038], [-2.077, 8.88, -1.038], [-4.154, 10.478, -1.038], [-6.231, 8.88, -1.038], [0.0, 4.557, -1.038], [-2.077, 2.96, -1.038], [-4.154, 5.92, 1.038], [-2.077, 7.283, 1.038], [-8.308, 5.92, 1.038], [-6.231, 7.283, 1.038], [0.0, 5.92, 1.038], [2.077, 7.283, 1.038], [-4.154, 4.557, 3.116], [-2.077, 8.88, 3.116], [-4.154, 10.478, 3.116], [-6.231, 8.88, 3.116], [0.0, 4.557, 3.116], [-2.077, 2.96, 3.116], [-4.154, 5.92, 5.193], [-2.077, 7.283, 5.193], [-8.308, 5.92, 5.193], [-6.231, 7.283, 5.193], [0.0, 5.92, 5.193], [2.077, 7.283, 5.193], [-0.058, 4.483, 7.232], [-4.115, 10.547, 7.262], [-4.121, 4.524, 7.28], [-6.188, 8.969, 7.198], [-2.077, 8.902, 7.273], [-2.116, 2.848, 7.341], [-4.044, 11.927, 9.328], [-0.148, 5.776, 9.318], [-6.104, 7.349, 9.218], [-4.096, 5.861, 9.375], [-2.079, 7.319, 9.36], [1.971, 7.117, 9.415], [-3.5, 10.664, 11.348], [-5.176, 8.546, 11.329], [-1.016, 4.578, 11.383], [-2.621, 2.541, 11.412], [-1.984, 8.093, 11.904], [-4.174, 5.243, 11.975], [0.098, 2.171, 12.198], [1.975, 5.192, 12.442], [-2.171, 5.708, 13.106], [-1.934, 10.506, 13.14], [0.1, 9.043, 13.126], [-4.19, 11.703, 13.311], [-4.175, 7.225, 13.367], [-6.232, 8.927, 13.537], [2.034, 7.331, 13.646], [0.02, 4.528, 13.732], [-0.199, 6.815, 14.143], [-6.293, 6.662, 14.373], [-4.09, 9.541, 14.414], [-2.085, 3.66, 14.453], [-2.09, 8.164, 14.616], [-4.111, 5.094, 14.748], [0.05, 2.118, 14.858], [2.228, 5.088, 14.854], [-1.627, 5.642, 15.66], [0.383, 8.501, 15.687], [-3.733, 11.508, 15.78], [-5.804, 8.52, 15.864], [-3.551, 6.952, 16.022], [0.617, 3.989, 16.093], [2.653, 6.937, 16.142], [-1.479, 9.896, 16.058], [0.549, 6.224, 16.855], [-3.578, 9.182, 16.831], [-1.53, 3.282, 16.818], [-5.649, 6.199, 16.812], [2.636, 4.748, 17.456], [-1.541, 7.703, 17.333], [0.548, 1.774, 17.46], [-3.58, 4.741, 17.358], [-1.478, 5.472, 18.087], [-5.608, 8.392, 18.162], [0.575, 8.417, 18.1], [-3.497, 11.341, 18.111], [0.392, 4.112, 18.482], [-3.699, 7.028, 18.448], [2.461, 7.086, 18.514], [-1.59, 9.966, 18.481], [0.062, 6.567, 19.459], [-3.999, 9.481, 19.426], [-2.016, 3.636, 19.443], [-6.069, 6.502, 19.424], [1.971, 5.208, 19.79], [-2.126, 8.111, 19.801], [-0.114, 2.27, 19.797], [-4.176, 5.172, 19.798], [-2.088, 5.894, 20.61], [-6.243, 8.844, 20.47], [-0.021, 8.852, 20.539], [-4.175, 11.83, 20.43], [-0.027, 4.432, 21.124], [-4.158, 7.36, 21.113], [2.044, 7.397, 21.127], [-2.103, 10.338, 21.094]]}}, {"contact_face": "(010)", "contact_strains_percent": [0.8, -0.1], "area_angstrom2": 73.8, "formula": "As36Ga18Ge32In18Ni65", "electron_barrier_eV": -0.27, "hole_barrier_eV": 0.79, "interface_energy_J_per_m2": 1.13, "k_mesh": [4, 4, 1], "largest_force_eV_per_angstrom": 0.056, "relaxation_settled": true, "thickest_mixed_layer_angstrom": 0.4, "contact_atoms": 97, "contact_atoms_over_3.6_angstrom_from_the_semiconductors": 71, "structure_from_the_learned_potential": {"lattice_angstrom": [[4.154, 5.92, 0.0], [-8.308, 5.92, 0.0], [0.604, 2.979, 40.104]], "species": ["Ge", "Ni", "Ni", "Ge", "Ge", "Ni", "Ni", "Ni", "Ge", "Ni", "Ni", "Ni", "Ni", "Ni", "Ni", "Ni", "Ge", "Ni", "Ni", "Ni", "Ge", "Ni", "Ge", "Ge", "As", "Ga", "As", "Ni", "Ga", "Ga", "As", "As", "In", "As", "As", "In", "In", "Ga", "Ga", "Ga", "As", "As", "As", "As", "In", "As", "In", "As", "In", "Ga", "As", "Ga", "As", "Ga", "As", "As", "In", "As", "In", "As", "In", "Ga", "As", "Ga", "As", "Ga", "As", "As", "In", "As", "In", "As", "In", "Ga", "As", "Ga", "As", "Ga", "As", "As", "As", "As", "In", "In", "In", "Ga", "Ga", "As", "As", "Ga", "As", "In", "As", "In", "As", "As", "Ni", "In", "Ni", "Ge", "Ni", "Ge", "Ni", "Ge", "Ni", "Ge", "Ni", "Ni", "Ni", "Ni", "Ni", "Ge", "Ni", "Ge", "Ni", "Ge", "Ni", "Ni", "Ge", "Ni", "Ni", "Ni", "Ni", "Ge", "Ge", "Ni", "Ni", "Ni", "Ni", "Ge", "Ge", "Ni", "Ni", "Ni", "Ni", "Ni", "Ni", "Ni", "Ni", "Ni", "Ni", "Ge", "Ge", "Ge", "Ge", "Ni", "Ni", "Ge", "Ge", "Ni", "Ni", "Ni", "Ni", "Ge", "Ge", "Ni", "Ni", "Ni", "Ni", "Ni", "Ni", "Ni", "Ni", "Ni", "Ni", "Ge", "Ge", "Ge", "Ge"], "cartesian_positions_angstrom": [[-3.011, 5.205, -15.42], [-0.963, 9.668, -15.415], [-5.486, 6.507, -15.332], [-3.946, 8.339, -15.32], [0.166, 5.354, -15.279], [-3.298, 10.752, -15.292], [-1.794, 7.243, -15.303], [-1.343, 3.54, -15.276], [1.123, 2.223, -15.235], [0.832, 7.789, -15.279], [2.278, 4.295, -15.249], [3.221, 6.762, -15.116], [-3.645, 6.55, -13.612], [-3.38, 3.875, -13.567], [-2.688, 9.013, -13.454], [-1.313, 5.491, -13.387], [-4.793, 10.866, -13.37], [-7.239, 6.64, -13.376], [1.28, 6.067, -13.368], [0.414, 3.48, -13.339], [-5.549, 5.076, -13.379], [-5.309, 8.531, -13.329], [-0.636, 7.817, -13.274], [-1.667, 2.31, -13.273], [-3.703, 7.898, -11.712], [-2.996, 5.306, -11.658], [-6.898, 8.184, -11.656], [-0.826, 9.519, -11.64], [0.022, 5.114, -11.511], [-4.114, 11.969, -11.157], [1.961, 6.988, -11.179], [-4.093, 4.601, -9.565], [-2.086, 8.685, -9.592], [-3.966, 10.518, -9.223], [-0.038, 4.477, -9.175], [-6.123, 9.033, -9.247], [-2.139, 2.899, -9.247], [-4.158, 5.908, -7.303], [-0.039, 5.94, -7.216], [-4.129, 11.871, -7.204], [-2.087, 7.298, -7.358], [-6.198, 7.29, -7.304], [2.06, 7.228, -7.214], [-4.154, 4.557, -5.193], [-2.077, 8.88, -5.193], [-4.154, 10.478, -5.193], [-6.231, 8.88, -5.193], [0.0, 4.557, -5.193], [-2.077, 2.96, -5.193], [-4.154, 5.92, -3.116], [-2.077, 7.283, -3.116], [-8.308, 5.92, -3.116], [-6.231, 7.283, -3.116], [0.0, 5.92, -3.116], [2.077, 7.283, -3.116], [-4.154, 4.557, -1.038], [-2.077, 8.88, -1.038], [-4.154, 10.478, -1.038], [-6.231, 8.88, -1.038], [0.0, 4.557, -1.038], [-2.077, 2.96, -1.038], [-4.154, 5.92, 1.038], [-2.077, 7.283, 1.038], [-8.308, 5.92, 1.038], [-6.231, 7.283, 1.038], [0.0, 5.92, 1.038], [2.077, 7.283, 1.038], [-4.154, 4.557, 3.116], [-2.077, 8.88, 3.116], [-4.154, 10.478, 3.116], [-6.231, 8.88, 3.116], [0.0, 4.557, 3.116], [-2.077, 2.96, 3.116], [-4.154, 5.92, 5.193], [-2.077, 7.283, 5.193], [-8.308, 5.92, 5.193], [-6.231, 7.283, 5.193], [0.0, 5.92, 5.193], [2.077, 7.283, 5.193], [-4.185, 10.448, 7.211], [-4.119, 4.542, 7.27], [-0.006, 4.561, 7.356], [-2.072, 8.93, 7.191], [-6.263, 8.896, 7.237], [-2.07, 2.92, 7.343], [-4.276, 11.793, 9.239], [-4.138, 5.99, 9.247], [-6.301, 7.197, 9.232], [-2.035, 7.334, 9.251], [-0.027, 5.934, 9.432], [2.078, 7.34, 9.609], [-1.84, 9.132, 11.094], [-4.185, 10.308, 11.207], [-5.747, 8.069, 11.576], [-4.148, 5.243, 11.653], [-0.772, 5.035, 11.736], [1.097, 6.735, 11.742], [-0.737, 1.856, 12.111], [-2.625, 4.738, 13.29], [0.812, 8.354, 13.44], [-5.282, 4.151, 13.435], [-3.246, 11.241, 13.45], [-4.481, 6.722, 13.47], [-2.462, 8.011, 13.493], [-5.01, 9.596, 13.5], [1.715, 5.364, 13.555], [-0.624, 6.467, 13.564], [-0.2, 3.831, 13.631], [-6.998, 7.63, 13.705], [3.493, 5.574, 15.325], [-3.069, 9.503, 15.291], [-4.098, 4.906, 15.34], [-2.259, 3.194, 15.38], [-5.126, 8.072, 15.322], [-0.702, 8.428, 15.374], [-0.214, 2.066, 15.369], [1.512, 3.821, 15.422], [-2.641, 6.733, 15.407], [-0.901, 5.142, 15.469], [-6.185, 5.944, 15.405], [1.104, 6.609, 15.515], [-6.871, 7.757, 17.214], [-2.694, 4.841, 17.324], [-3.367, 11.282, 17.234], [0.775, 8.356, 17.299], [-0.298, 3.768, 17.318], [-4.471, 6.732, 17.266], [-1.263, 1.336, 17.281], [-5.381, 4.287, 17.25], [1.768, 5.18, 17.294], [-2.487, 8.201, 17.25], [-4.851, 9.428, 17.237], [-0.78, 6.57, 17.331], [3.457, 5.518, 19.144], [-0.707, 8.512, 19.169], [-3.084, 9.545, 19.147], [1.073, 6.572, 19.157], [1.497, 3.82, 19.178], [-2.67, 6.796, 19.152], [-6.327, 6.06, 19.135], [-2.116, 3.078, 19.167], [-5.109, 8.085, 19.146], [-0.952, 5.138, 19.178], [-0.006, 1.991, 19.143], [-4.206, 4.991, 19.163], [-6.861, 7.793, 21.041], [-2.692, 4.806, 21.031], [-3.389, 11.318, 21.034], [0.807, 8.322, 21.032], [-0.322, 3.76, 21.056], [-4.465, 6.742, 21.035], [-1.231, 1.332, 21.046], [-5.435, 4.319, 21.031], [1.688, 5.228, 21.055], [-2.433, 8.171, 21.028], [-4.911, 9.503, 21.012], [-0.718, 6.508, 21.065], [3.444, 5.542, 22.929], [-0.688, 8.5, 22.886], [-3.098, 9.555, 22.868], [1.083, 6.578, 22.961], [1.441, 3.863, 22.96], [-2.615, 6.736, 22.879], [-6.3, 6.065, 22.9], [-2.162, 3.093, 22.941], [-5.145, 8.134, 22.887], [-0.91, 5.091, 22.969], [-0.044, 2.018, 22.961], [-4.178, 4.971, 22.903]]}, "structure_relaxed_in_r2scan": {"lattice_angstrom": [[4.154, 5.92, 0.0], [-8.308, 5.92, 0.0], [0.594, 3.008, 40.117]], "species": ["Ge", "Ni", "Ni", "Ge", "Ge", "Ni", "Ni", "Ni", "Ge", "Ni", "Ni", "Ni", "Ni", "Ni", "Ni", "Ni", "Ge", "Ni", "Ni", "Ni", "Ge", "Ni", "Ge", "Ge", "As", "Ga", "As", "Ni", "Ga", "Ga", "As", "As", "In", "As", "As", "In", "In", "Ga", "Ga", "Ga", "As", "As", "As", "As", "In", "As", "In", "As", "In", "Ga", "As", "Ga", "As", "Ga", "As", "As", "In", "As", "In", "As", "In", "Ga", "As", "Ga", "As", "Ga", "As", "As", "In", "As", "In", "As", "In", "Ga", "As", "Ga", "As", "Ga", "As", "As", "As", "As", "In", "In", "In", "Ga", "Ga", "As", "As", "Ga", "As", "In", "As", "In", "As", "As", "Ni", "In", "Ni", "Ge", "Ni", "Ge", "Ni", "Ge", "Ni", "Ge", "Ni", "Ni", "Ni", "Ni", "Ni", "Ge", "Ni", "Ge", "Ni", "Ge", "Ni", "Ni", "Ge", "Ni", "Ni", "Ni", "Ni", "Ge", "Ge", "Ni", "Ni", "Ni", "Ni", "Ge", "Ge", "Ni", "Ni", "Ni", "Ni", "Ni", "Ni", "Ni", "Ni", "Ni", "Ni", "Ge", "Ge", "Ge", "Ge", "Ni", "Ni", "Ge", "Ge", "Ni", "Ni", "Ni", "Ni", "Ge", "Ge", "Ni", "Ni", "Ni", "Ni", "Ni", "Ni", "Ni", "Ni", "Ni", "Ni", "Ge", "Ge", "Ge", "Ge"], "cartesian_positions_angstrom": [[-2.983, 5.208, -15.393], [-0.945, 9.699, -15.399], [-5.501, 6.47, -15.345], [-3.953, 8.309, -15.312], [0.167, 5.326, -15.271], [-3.329, 10.726, -15.281], [-1.786, 7.257, -15.305], [-1.345, 3.508, -15.278], [1.166, 2.232, -15.238], [0.807, 7.757, -15.277], [2.302, 4.316, -15.25], [3.248, 6.802, -15.113], [-3.659, 6.538, -13.608], [-3.364, 3.873, -13.545], [-2.708, 8.998, -13.446], [-1.304, 5.539, -13.399], [-4.801, 10.874, -13.348], [-7.234, 6.688, -13.38], [1.275, 6.07, -13.371], [0.394, 3.495, -13.358], [-5.59, 5.086, -13.374], [-5.304, 8.541, -13.342], [-0.632, 7.841, -13.277], [-1.673, 2.313, -13.25], [-3.762, 7.9, -11.687], [-2.979, 5.336, -11.657], [-6.923, 8.214, -11.64], [-0.846, 9.53, -11.654], [0.021, 5.12, -11.516], [-4.077, 11.966, -11.164], [1.983, 6.948, -11.155], [-4.082, 4.614, -9.574], [-2.078, 8.661, -9.608], [-3.941, 10.518, -9.208], [-0.039, 4.462, -9.17], [-6.104, 9.033, -9.248], [-2.16, 2.89, -9.27], [-4.162, 5.891, -7.324], [-0.053, 5.941, -7.227], [-4.13, 11.881, -7.211], [-2.101, 7.298, -7.335], [-6.196, 7.297, -7.288], [2.054, 7.233, -7.212], [-4.154, 4.557, -5.193], [-2.077, 8.88, -5.193], [-4.154, 10.478, -5.193], [-6.231, 8.88, -5.193], [0.0, 4.557, -5.193], [-2.077, 2.96, -5.193], [-4.154, 5.92, -3.116], [-2.077, 7.283, -3.116], [-8.308, 5.92, -3.116], [-6.231, 7.283, -3.116], [0.0, 5.92, -3.116], [2.077, 7.283, -3.116], [-4.154, 4.557, -1.038], [-2.077, 8.88, -1.038], [-4.154, 10.478, -1.038], [-6.231, 8.88, -1.038], [0.0, 4.557, -1.038], [-2.077, 2.96, -1.038], [-4.154, 5.92, 1.038], [-2.077, 7.283, 1.038], [-8.308, 5.92, 1.038], [-6.231, 7.283, 1.038], [0.0, 5.92, 1.038], [2.077, 7.283, 1.038], [-4.154, 4.557, 3.116], [-2.077, 8.88, 3.116], [-4.154, 10.478, 3.116], [-6.231, 8.88, 3.116], [0.0, 4.557, 3.116], [-2.077, 2.96, 3.116], [-4.154, 5.92, 5.193], [-2.077, 7.283, 5.193], [-8.308, 5.92, 5.193], [-6.231, 7.283, 5.193], [0.0, 5.92, 5.193], [2.077, 7.283, 5.193], [-4.176, 10.452, 7.207], [-4.102, 4.551, 7.241], [-0.004, 4.588, 7.34], [-2.055, 8.936, 7.202], [-6.268, 8.9, 7.254], [-2.059, 2.926, 7.345], [-4.291, 11.802, 9.248], [-4.108, 5.992, 9.238], [-6.285, 7.174, 9.218], [-2.002, 7.34, 9.241], [0.024, 5.96, 9.458], [2.121, 7.391, 9.586], [-1.834, 9.165, 11.072], [-4.206, 10.295, 11.198], [-5.739, 8.044, 11.573], [-4.129, 5.255, 11.63], [-0.811, 4.972, 11.683], [1.086, 6.703, 11.706], [-0.746, 1.846, 12.11], [-2.666, 4.692, 13.324], [0.787, 8.31, 13.413], [-5.247, 4.158, 13.424], [-3.212, 11.226, 13.439], [-4.492, 6.737, 13.462], [-2.423, 7.982, 13.455], [-4.984, 9.575, 13.5], [1.754, 5.378, 13.519], [-0.64, 6.403, 13.541], [-0.164, 3.843, 13.624], [-7.001, 7.61, 13.702], [3.545, 5.603, 15.325], [-3.066, 9.461, 15.269], [-4.114, 4.904, 15.34], [-2.284, 3.12, 15.381], [-5.13, 8.053, 15.321], [-0.681, 8.429, 15.358], [-0.188, 2.116, 15.373], [1.555, 3.849, 15.412], [-2.687, 6.763, 15.404], [-0.99, 5.12, 15.439], [-6.21, 5.929, 15.42], [1.057, 6.511, 15.52], [-6.903, 7.728, 17.218], [-2.735, 4.778, 17.311], [-3.363, 11.248, 17.244], [0.754, 8.291, 17.29], [-0.282, 3.825, 17.312], [-4.471, 6.75, 17.288], [-1.262, 1.354, 17.266], [-5.371, 4.272, 17.248], [1.81, 5.172, 17.299], [-2.486, 8.204, 17.247], [-4.852, 9.394, 17.233], [-0.828, 6.534, 17.321], [3.486, 5.562, 19.145], [-0.672, 8.546, 19.181], [-3.112, 9.496, 19.158], [1.032, 6.517, 19.146], [1.499, 3.84, 19.194], [-2.658, 6.817, 19.166], [-6.338, 6.043, 19.141], [-2.143, 3.05, 19.159], [-5.149, 8.081, 19.153], [-0.997, 5.123, 19.182], [-0.015, 2.024, 19.135], [-4.21, 5.021, 19.159], [-6.898, 7.762, 21.052], [-2.741, 4.767, 21.042], [-3.39, 11.292, 21.041], [0.81, 8.29, 21.043], [-0.307, 3.815, 21.069], [-4.435, 6.792, 21.048], [-1.217, 1.364, 21.053], [-5.421, 4.346, 21.037], [1.721, 5.249, 21.062], [-2.399, 8.183, 21.045], [-4.923, 9.488, 21.02], [-0.731, 6.486, 21.071], [3.473, 5.582, 22.936], [-0.659, 8.545, 22.897], [-3.12, 9.519, 22.88], [1.052, 6.553, 22.974], [1.454, 3.893, 22.968], [-2.61, 6.77, 22.916], [-6.318, 6.054, 22.917], [-2.172, 3.087, 22.96], [-5.179, 8.129, 22.896], [-0.94, 5.096, 22.984], [-0.044, 2.057, 22.972], [-4.185, 5.009, 22.92]]}}], "notes_on_the_results": {"notes": ["at electron barriers under 0.17 eV the Fermi level is inside r²SCAN's own conduction band, whose electrons may hold the barrier up", "the search could add or remove atoms at the chemical potentials given, as if from a reservoir, and the interface energy includes what that gained; had the two crystals been their only source, with pure elements left over or the alloy's proportions shifted, the same cells would give 1.09 J/m², or less if those elements reacted in turn", "the calculated gap is 0.2 to 0.4 eV narrower than the measured one"]}, "run_times": ["structure search with the learned potential PET-MAD, 2 runs (156 to 169 atoms): 780 to 1,378 s each on 16 vCPUs (AMD EPYC, Intel Xeon).", "r²SCAN relaxation in our DFT code, 2 runs (156 to 169 atoms): 281 to 339 s each on 16 vCPUs (AMD EPYC).", "r²SCAN single point in our DFT code (156 atoms): 1,557 s on 60 vCPUs (Intel Xeon).", "r²SCAN single point in our DFT code (169 atoms): 200 s on 60 vCPUs (Intel Xeon)."]}